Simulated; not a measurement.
{"formula": "Zn2TeS", "space_group": "Cm", "property": "Seebeck coefficient against doping and temperature", "of": {"carriers": "holes"}, "method": {"name": "Boltzmann equation at a constant relaxation time, on r²SCAN's bands with spin–orbit coupling", "program": "The DFT code and BoltzTraP2 26.3.1", "known_error": "In our only tests with gaps over 1 eV in r²SCAN, on three oxides and TiCoSb, whose gaps reach 2.2 eV, it fell short of all 14 measured coefficients, typically by a third."}, "notes": ["BoltzTraP2 interpolated the bands from 492 k-points that symmetry leaves distinct, and misses further points near the edges by about 1 meV.", "Each mass is that of one parabolic band with as many holes and the same conductivity or Seebeck coefficient.", "While one sign of carrier conducts, the coefficient depends on how the relaxation time changes with energy, and not on its length. The second set of values has scattering in proportion to the density of states, which in doped crystals missed measurements by more, nearly always falling short, and sometimes had the wrong sign.", "The highest power factor is sought among the dopings of 10¹⁷ to 10²¹ per cm³ that give the coefficient the carriers' own sign, and leave the Fermi level within 0.5 eV of the gap.", "Doping only moves the Fermi level in the static crystal's bands, which is crude at 10²¹ per cm³. Phonon drag and polarons are left out, and whether the crystal can be so doped or so heated isn't calculated.", "The remaining notes are on the crystal's structure and ground state.", "The gap in r²SCAN is typically 20 to 30% too narrow, by our tests."], "caution": "Some of these results are doubtful; see the notes after them.", "values": {"net_doping_per_cm3": [1e+18, 1e+19, 1e+20, 1e+21], "seebeck_coefficient_microvolt_per_K": {"300 K": [470, 281, 135, 24], "600 K": [592, 396, 211, 50], "900 K": [645, 447, 253, 75]}, "seebeck_coefficient_with_scattering_by_density_of_states_microvolt_per_K": {"300 K": [364, 179, 59, 17], "600 K": [496, 302, 138, 35], "900 K": [571, 375, 193, 50]}, "seebeck_coefficient_by_axis_microvolt_per_K": {"best conducting": {"300 K": [475, 286, 138, 26], "600 K": [598, 401, 216, 51], "900 K": [648, 450, 256, 73]}, "second": {"300 K": [453, 264, 112, 3], "600 K": [560, 363, 178, 20], "900 K": [610, 412, 219, 55]}, "third": {"300 K": [415, 231, 114, 25], "600 K": [565, 371, 202, 112], "900 K": [669, 473, 291, 188]}}, "conductivity_over_relaxation_time_1e18_per_ohm_m_s": {"300 K": [0.068, 0.66, 5.8, 40], "600 K": [0.056, 0.55, 5.2, 38], "900 K": [0.048, 0.48, 4.6, 35]}, "conductivity_over_relaxation_time_by_axis_1e18_per_ohm_m_s": {"best conducting": {"300 K": [0.17, 1.6, 15, 110], "600 K": [0.14, 1.4, 14, 100], "900 K": [0.13, 1.3, 12, 95]}, "second": {"300 K": [0.03, 0.28, 2.2, 8.2], "600 K": [0.02, 0.19, 1.7, 7.5], "900 K": [0.015, 0.15, 1.3, 7.0]}, "third": {"300 K": [0.0072, 0.064, 0.39, 2.2], "600 K": [0.0042, 0.041, 0.35, 2.6], "900 K": [0.0035, 0.035, 0.33, 3.5]}}, "undoped_seebeck_coefficient_microvolt_per_K": {"900 K": -402}, "undoped_seebeck_coefficient_with_scattering_by_density_of_states_microvolt_per_K": {"900 K": -835}, "undoped_seebeck_coefficient_by_axis_microvolt_per_K": {"best conducting": {"900 K": 56}, "second": {"900 K": -748}, "third": {"900 K": -890}}, "undoped_conductivity_over_relaxation_time_1e18_per_ohm_m_s": {"900 K": 0.00038}, "undoped_conductivity_over_relaxation_time_by_axis_1e18_per_ohm_m_s": {"best conducting": {"900 K": 0.00054}, "second": {"900 K": 0.00031}, "third": {"900 K": 0.00028}}, "undoped_carriers_of_each_sign_per_cm3": {"900 K": 2000000000000000.0}, "fermi_level_below_the_valence_band_top_eV": {"300 K": [-0.07, 0.0, 0.08, 0.29], "600 K": [-0.21, -0.09, 0.04, 0.29], "900 K": [-0.38, -0.2, -0.01, 0.27]}, "conductivity_mass_in_electron_masses": {"300 K": [0.41, 0.43, 0.49, 0.7], "600 K": [0.51, 0.51, 0.54, 0.74], "900 K": [0.58, 0.59, 0.61, 0.8]}, "seebeck_mass_in_electron_masses": {"300 K": [0.83, 0.87, 1.1, 0.8], "600 K": [1.1, 1.1, 1.1, 0.84], "900 K": [1.1, 1.1, 1.1, 0.87]}, "highest_power_factor_over_relaxation_time_1e10_W_per_m_K2_s": {"300 K": 11, "600 K": 26, "900 K": 36}, "doping_at_that_power_factor_per_cm3": {"300 K": 2e+20, "600 K": 2e+20, "900 K": 3e+20}, "seebeck_coefficient_at_that_power_factor_microvolt_per_K": {"300 K": 102, "600 K": 156, "900 K": 173}, "gap_of_these_bands_eV": 1.52}, "structure": {"cell": {"a": 13.464, "b": 4.078, "c": 7.037, "beta": 100.39}, "sites": [["Zn", "2a", 0, 0, 0], ["Zn", "2a", 0.2278, 0, 0.748], ["Zn", "2a", 0.4718, 0, 0.4433], ["Zn", "2a", 0.7437, 0, 0.2031], ["Te", "2a", 0.4256, 0, 0.7915], ["Te", "2a", 0.6692, 0, 0.5256], ["S", "2a", 0.1784, 0, 0.0482], ["S", "2a", 0.921, 0, 0.275]], "relaxed_in": "r²SCAN", "starting_structure": "a calculated one from the Alexandria database"}, "ground_state": {"method": "r²SCAN", "program": "dft", "energy_above_hull_meV_per_atom": 50, "magnetic_order": "none"}, "notes_on_the_results": {"notes": ["The bands have a gap of 1.52 eV, against a gap of 1.62 eV without spin–orbit coupling.", "Within 0.3 eV of their top, the valence bands have maxima at Γ (one valley).", "The undoped values hang on the gap, and the coefficient above all on the assumption that electrons and holes have the same relaxation time. At 900 K they hold only for a perfect crystal, since a real one's defects can outnumber so few carriers. At 900 K the coefficient can be tens of μV/K off, since the sums count no state over 18 kT from the Fermi level. At 300 and 600 K the gap is too wide for the sums to give them.", "The values without an axis are for grains of all orientations side by side. In so low a symmetry the axes are the conductivity's principal ones, which are found anew at each doping and temperature. It can conduct under 5% as well along the third as it does at best, so the coefficient there is of little use."]}, "run_times": {"this_property": ["r²SCAN+SOC single point with band energies, 4 runs (8 atoms, 60 k-points): from 20 s (bands at 73 k-points) to 53 s (bands at 252 k-points) on 16 vCPUs (AMD EPYC), summing to 2.1 min.", "BoltzTraP2, band interpolation and Boltzmann transport (8 atoms, 12 bands, 492 irreducible k-points): 37 s on 4 vCPUs (AMD EPYC).", "BoltzTraP2, band interpolation and search for valleys (8 atoms, 12 bands, 492 irreducible k-points): 28 s on 4 vCPUs (AMD EPYC).", "Together these used 38 vCPU-minutes."]}}